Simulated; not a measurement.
{"formula": "VRuGe", "space_group": "P-3m1", "property": "magnetic ordering temperature, exchange couplings and magnons", "method": {"name": "r²SCAN linear response, with a classical Monte Carlo", "program": "The DFT code and UppASD 6.0.2"}, "notes": ["The spins are turned slightly, with all the electrons free to relax, and the energy is mapped on E = −Σ J e·e over pairs of unit vectors, so a positive J favours parallel spins.", "The Curie–Weiss temperature is much rougher than an ordering temperature, and can have the wrong sign where couplings compete.", "A coupling's neighbours are the number of such pairs that an atom of its first site has, on average.", "An element's sites are numbered as they come in the structure.", "The remaining notes are on the crystal's structure and ground state.", "r²SCAN can give a metal moments that are too large, or that the real one lacks, and can choose the wrong order.", "r²SCAN's large moments on V made several metals' volumes over 5% too large in our tests."], "structure": {"cell": {"a": 4.286, "c": 5.147}, "sites": [["V", "1a", 0, 0, 0], ["V", "1b", 0, 0, 0.5], ["Ru", "2d", "1/3", "2/3", 0.1902], ["Ge", "2d", "1/3", "2/3", 0.6943]], "relaxed_in": "r²SCAN", "starting_structure": "a calculated one from the Alexandria database"}, "values": {"curie_temperature_K": 619, "mean_field_temperature_K": 895, "curie_weiss_temperature_K": -545, "model_keeps_the_order": true, "magnon_bandwidth_meV": 582, "spin_wave_stiffness_meV_Å2": 2700, "exchange_stiffness_pJ_per_m": 14, "mean_spins_with_what_they_induce_μB": {"V1": 0.86, "V2": 1.94}, "chief_couplings": [{"pair": "V1–V2", "distance_Å": 2.57, "neighbours": 2, "spins": "opposed", "J_meV": -75.0}, {"pair": "V1–V2", "distance_Å": 5.0, "neighbours": 12, "spins": "opposed", "J_meV": -3.4}, {"pair": "V1–V2", "distance_Å": 7.72, "neighbours": 2, "spins": "opposed", "J_meV": -6.3}, {"pair": "V1–V1", "distance_Å": 4.29, "neighbours": 6, "spins": "parallel", "J_meV": -2.7}, {"pair": "V1–V1", "distance_Å": 5.15, "neighbours": 2, "spins": "parallel", "J_meV": 13.8}, {"pair": "V2–V2", "distance_Å": 4.29, "neighbours": 6, "spins": "parallel", "J_meV": 7.3}, {"pair": "V2–V2", "distance_Å": 5.15, "neighbours": 2, "spins": "parallel", "J_meV": -9.6}]}, "ground_state": {"method": "r²SCAN", "program": "dft", "energy_above_hull_meV_per_atom": 72, "magnetic_order": "ferrimagnetic"}, "notes_on_the_results": {"notes": ["In this calculation it is a metal.", "All of one atom's couplings add up to: V1 +221, V2 +241 meV. In such a sum each counts as positive where it favours this order. The model fades them out between 12 and 24 Å, and each sum is of the faded ones, though the chief couplings are given whole. In the model, parallel spins lie 217 meV per spin above this order, with the structure held.", "In the model this order is stable against every small turn, so no spiral, canting or other order lies lower.", "Pairs with the small moments of V1 carry 76% of the couplings. Such moments change their size as they turn, which the model leaves out, so the temperatures are rough. In a ferrimagnet the Curie–Weiss temperature describes only the susceptibility far above the transition, and says little about the transition itself.", "The magnons are from linear spin-wave theory without anisotropy. Their stiffness is the geometric mean of three principal values that run from 2100 to 4400 meV Å². The higher magnons would be broadened by the electrons' spin flips.", "The response is on a k-mesh of 1,152 points, with a smearing of 0.1 eV.", "A metal's distant couplings converge slowly. In our test on 142 metals of up to 16 atoms, by the force theorem, a k-mesh 1.5 times as fine, with the couplings faded out by 36 Å, changed the mean-field temperature by a median 1%. It changed those stiffnesses and magnon speeds that we would give as values by a median 3%, and one in ten by over 14%, and it reversed the order's stability against small turns in 9 of the metals.", "The remaining notes are on the crystal's structure and ground state.", "The crystal's relaxation began in space group C2/m with 6 atoms in the primitive cell, and ended within 0.03 Å of the higher symmetry of space group P-3m1."]}, "run_times": {"this_property": ["r²SCAN single point (6 atoms, 180 k-points, spin-polarised, light settings): 11 s on 4 vCPUs (Intel Xeon).", "r²SCAN single point with exchange couplings (6 atoms, 1,152 k-points, spin-polarised): 6.1 min on 8 vCPUs (Intel Xeon).", "UppASD, classical Heisenberg Monte Carlo temperature scan with the model's ground state and spin waves (2 spins and 1,458 couplings per cell, supercells of some thousands of spins): 5.8 min on 4 vCPUs (Intel Xeon).", "Together these used 73 vCPU-minutes."]}}